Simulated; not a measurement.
{"formula": "Ca2CrTaO6", "space_group": "P2_1/m", "property": "magnetic ground state among collinear orders", "method": {"name": "r²SCAN+U (U = 1 eV on Cr)", "program": "dft", "known_error": "On oxides and halides with a U in our tests, it told rightly whether a magnet has a net moment or is an antiferromagnet in 158 of 184, missed measured ordered moments by 0.3 μB on average, and gave an order to 10 of 11 that really have none. Its competing phases and elements may have used any of our builds. Put on one zero, their energies agreed within 0.13 meV per atom in nine of ten, but about one magnetic run in fifty ended in another state."}, "notes": ["The moments are spins alone, and a site's is that within a sphere whose radius is about 0.4 of its atom's shortest bond.", "The values with spin–orbit coupling rest on a further run, with no atom moved and the spins started along c. All the others leave it out.", "In our tests on oxides, the gap in r²SCAN with a U missed measured ones by 0.5 eV on average, and was about as often too wide as too narrow."], "caution": "Some of these results are doubtful; see the notes after them.", "structure": {"cell": {"a": 5.394, "b": 7.74, "c": 5.526, "beta": 90.14}, "sites": [["Ca", "2e", 0.011, 0.25, 0.4385], ["Ca", "2e", 0.4936, 0.25, 0.963], ["Cr", "2a", 0, 0, 0], ["Ta", "2d", 0.5, 0, 0.5], ["O", "2e", 0.5864, 0.25, 0.5243], ["O", "2e", 0.914, 0.25, 0.0264], ["O", "4f", 0.2082, 0.0428, 0.7036], ["O", "4f", 0.2976, 0.0443, 0.2102]], "relaxed_in": "r²SCAN+U (U = 1 eV on Cr)", "starting_structure": "a calculated one from the Materials Project"}, "values": {"magnetic_order": "antiferromagnetic", "kind_of_order_is_decided_in_this_method": true, "net_moment_μB_per_formula_unit": 0.0, "site_moments_μB": {"Cr": [2.4, -2.4]}, "with_spin_orbit": {"sizes_of_spin_moments_μB": {"Cr": 2.4}}, "without_it_on_the_same_k_points": {"sizes_of_spin_moments_μB": {"Cr": 2.4}}, "list_of_orders": [{"order": "the ground state's order (spins opposed in all of the Cr–Cr pairs at 3.87 Å, all at 5.39 Å and all at 5.53 Å)", "energy_meV_per_magnetic_atom": -24}, {"order": "spins opposed in all of the Cr–Cr pairs at 3.87 Å, none at 5.39 Å and all at 5.53 Å", "energy_meV_per_magnetic_atom": -24}, {"order": "spins opposed in all of the Cr–Cr pairs at 3.87 Å, all at 5.39 Å and none at 5.53 Å", "energy_meV_per_magnetic_atom": -23}, {"order": "spins opposed in all of the Cr–Cr pairs at 3.87 Å, none at 5.39 Å and none at 5.53 Å", "energy_meV_per_magnetic_atom": -21}, {"order": "parallel spins", "energy_meV_per_magnetic_atom": 0}]}, "ground_state": {"method": "r²SCAN+U", "program": "dft", "energy_above_hull_meV_per_atom": 27}, "notes_on_the_results": {"notes": ["By their coarse meshes of k-points, the list's energies can be several meV off.", "The crystal lies 27 meV per atom above another structure of this formula, one from the Materials Project in space group P2_1/c.", "Spins are opposed in all of the Cr–Cr pairs at 3.87 Å and in all at 5.39 Å. The pairs that O bridges at over 140° are Cr–O–Cr at 3.87 Å (152°), all opposed.", "This is the lowest state found from 13 collinear starts. The list's distances and energies, per Cr, are from rougher runs with fewer k-points, on the structure relaxed from parallel spins. With the two compared states relaxed and with the full k-points, this state lies 26 meV per Cr below parallel spins. The list leaves out further states, from −13.6 up."]}}